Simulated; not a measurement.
{"formula": "Sc8HfZr2", "space_group": "C2/m", "property": "a calculation that gave no result", "of": {"calculation": "a calculation of field gradients", "settings": {"element": "Sc", "spin_orbit": false}}, "method": {"name": "a calculation of field gradients, for the crystal as relaxed in r²SCAN", "program": "dft"}, "caution": "The crystal's structure or ground state is in some doubt; see the notes after the results.", "structure": {"cell": {"a": 16.64, "b": 4.592, "c": 7.253, "beta": 104.92}, "sites": [["Sc", "4i", 0.0873, 0, 0.4495], ["Sc", "4i", 0.1758, 0, 0.9051], ["Sc", "4i", 0.2748, 0, 0.3643], ["Sc", "4i", 0.3692, 0, 0.8247], ["Hf", "2a", 0, 0, 0], ["Zr", "4i", 0.4568, 0, 0.2671]], "relaxed_in": "r²SCAN", "starting_structure": "a calculated one from the Alexandria database"}, "ground_state": {"method": "r²SCAN", "program": "dft", "energy_above_hull_meV_per_atom": 79, "magnetic_order": "antiferromagnetic"}, "notes_on_the_results": {"notes": ["The electrons settled in another state when they were calculated again.", "The remaining notes are on the crystal's structure and ground state.", "DFT often gives a metal weak moments that the real one lacks, so this one's may not be real."]}, "run_times": {"this_calculation": ["r²SCAN single point with electric field gradients, 3 runs (22 atoms, spin-polarised): from 3.7 min (180 k-points) to 6.7 min (400 k-points) on 16 vCPUs (AMD EPYC), summing to 14 min."]}}